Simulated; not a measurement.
{"formula": "PtGeSe", "space_group": "P2_1/c", "property": "band gap", "method": {"name": "HSE06, without phonons or spin–orbit coupling, but for the values that name the coupling", "program": "dft", "known_error": "In our tests on nine compounds of Pd, Pt or Ir without moments, none an oxide, fluoride or chloride, HSE06 missed the measured gap by 0.3 eV on average, either way."}, "notes": ["HSE06's band edges were sought on its k-mesh, at points where the ground state's bands lie at or near their edges, and where its own levels pointed to a narrower gap. So a place that symmetry doesn't fix is usually taken from those bands, and is only rough.", "The change that spin–orbit coupling makes to the gap is from HSE06 made self-consistent with it.", "Coordinates of k are in the reciprocal axes of the conventional cell.", "The remaining notes are on the crystal's structure and ground state.", "The ground state's two gaps alone don't show whether spin–orbit coupling has inverted the bands."], "caution": "The crystal's structure or ground state is in some doubt; see the notes after the results.", "values": {"band_gap_eV": 0.27, "gap_type": "indirect", "valence_top_at": "near k = (0.39, 0, −0.39)", "conduction_bottom_at": "near k = (0.5, 0.41, −0.37)", "least_direct_gap_eV": 0.92, "least_direct_gap_at": "near k = (0.51, 0.43, −0.39)", "band_gap_with_spin_orbit_eV": 0.34, "least_direct_gap_with_spin_orbit_eV": 0.91}, "structure": {"cell": {"a": 6.295, "b": 6.053, "c": 6.202, "beta": 102.58}, "sites": [["Pt", "4e", 0.2398, 0.0105, 0.2502], ["Ge", "4e", 0.1373, 0.1221, 0.8595], ["Se", "4e", 0.3453, 0.6224, 0.1589]], "relaxed_in": "r²SCAN", "starting_structure": "a calculated one from the Alexandria database"}, "ground_state": {"method": "r²SCAN", "program": "dft", "energy_above_hull_meV_per_atom": 22, "band_gap_eV": 0.0, "band_gap_with_spin_orbit_eV": 0.09, "magnetic_order": "none"}, "notes_on_the_results": {"notes": ["The remaining notes are on the crystal's structure and ground state.", "The crystal lies 22 meV per atom above another structure of this formula, a measured one (COD 2106920) in space group Pca2_1.", "The ground state's bands, in r²SCAN, touch or overlap only slightly, and that functional can close a real gap."]}, "run_times": {"this_property": ["HSE06 single point with band energies, 9 runs (12 atoms): from 23 s (30 k-points, bands at 4 k-points) to 46 s (72 k-points, bands at 15 k-points) on 16 vCPUs (AMD EPYC), summing to 5.4 min.", "HSE06 single point, 3 runs (12 atoms): from 21 s (30 k-points) to 29 s (54 k-points) on 16 vCPUs (AMD EPYC), summing to 78 s.", "HSE06+SOC single point with band energies, 3 runs (12 atoms, 54 k-points): from 3.1 min (bands at 3 k-points) to 3.8 min (bands at 15 k-points) on 32 vCPUs (AMD EPYC), summing to 11 min.", "Together these used 7.4 vCPU-hours."]}}